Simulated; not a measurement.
{"series": "Ir on Mo's site in different crystals", "what_changes": "the host, in order of its band gap", "about": "These values are gathered from the members' own records, and the series may have further members that aren't given here. A pair of members is compared in the methods that have both. The methods disagree on it if two put it in opposite orders, each by more than any stated margin, and it's otherwise too close to tell if one is within that margin. Signs are counted likewise. A percentage is null where the mean size is within the margin. Agreement between methods doesn't show that they're right.", "quantities": [{"quantity": "the donor level, at which it stops being positive, in eV below the conduction-band bottom", "methods_and_checks": ["Each member is one guest atom in a supercell at one k-point, corrected for the cell's size, and usually by a larger cell in r²SCAN, which in narrow gaps has four. With VASP its structures were searched for in PBEsol and relaxed in r²SCAN, with rVV10 where that is named. The hybrids HSE06 and DD-RSH-CAM, in our DFT code, start mainly from those and from each other's, and r²SCAN's levels are set against HSE06's band edges, so the three aren't independent. Spin–orbit coupling is left out. Where an element has several sites, members may be on different ones. A value that isn't settled is left out, and the members' own records have further doubts. On 104 measured levels r²SCAN was 14% of the gap off on average, which passed our mark. It missed on 3d metals on a site and in Ge. On 105 measured levels HSE06 was 13% of the gap off on average, which passed our mark. It missed on 3d metals on a site, on interstitials and in Ge. On 98 measured levels DD-RSH-CAM was 16% of the gap off on average, which passed our mark. It missed on 3d metals on a site, on interstitials, in Ge, on single acceptors, on interstitial hydrogen and on 3d metals. The tests of the method as it's run here weren't blind: the calculation, and our rules for which values count, were refined after results on those cases had been seen, though nothing was fitted to them. In earlier blind tests against measurement, all three passed our mark on hydrogen and missed it on single donors, and r²SCAN passed it on 3d metals and missed it on single acceptors. A level in the gap is never negative, so the tally of signs says nothing here."], "members": [{"member": "MoTe2 (P6_3/mmc)", "note": "It isn't settled in DD-RSH-CAM.", "r²SCAN+rVV10": 0.6, "HSE06": 0.81}, {"member": "MoSe2 (P6_3/mmc)", "r²SCAN+rVV10": 0.73, "HSE06": 0.81, "DD-RSH-CAM": 0.83}, {"member": "MoS2 (P6_3/mmc)", "r²SCAN+rVV10": 0.83, "HSE06": 0.81, "DD-RSH-CAM": 0.86}, {"member": "MoS2 (R3m)", "r²SCAN+rVV10": 0.84, "HSE06": 0.86, "DD-RSH-CAM": 0.91}], "agreement": {"margin": 0.05, "all methods": {"on_each_member's_sign": {"agree": 4, "disagree": 0}, "on_each_pair's_order": {"agree": 0, "disagree": 0, "too_close_to_tell": 6}}, "HSE06 against r²SCAN+rVV10": {"on_each_member's_sign": {"agree": 4, "disagree": 0}, "on_each_pair's_order": {"agree": 0, "disagree": 0, "too_close_to_tell": 6}, "mean_difference": 0.0725, "mean_absolute_difference_as_percent_of_the_mean_size": 11.0, "mean_absolute_difference_in_changes_between_members_as_percent_of_their_mean_size": 91.5}, "DD-RSH-CAM against r²SCAN+rVV10": {"on_each_member's_sign": {"agree": 3, "disagree": 0}, "on_each_pair's_order": {"agree": 1, "disagree": 0, "too_close_to_tell": 2}, "mean_difference": 0.0667, "mean_absolute_difference_as_percent_of_the_mean_size": 8.3, "mean_absolute_difference_in_changes_between_members_as_percent_of_their_mean_size": 63.6}}}, {"quantity": "the acceptor level, at which it turns negative, in eV above the valence-band top", "methods_and_checks": ["Each member is one guest atom in a supercell at one k-point, corrected for the cell's size, and usually by a larger cell in r²SCAN, which in narrow gaps has four. With VASP its structures were searched for in PBEsol and relaxed in r²SCAN, with rVV10 where that is named. The hybrids HSE06 and DD-RSH-CAM, in our DFT code, start mainly from those and from each other's, and r²SCAN's levels are set against HSE06's band edges, so the three aren't independent. Spin–orbit coupling is left out. Where an element has several sites, members may be on different ones. A value that isn't settled is left out, and the members' own records have further doubts. On 104 measured levels r²SCAN was 14% of the gap off on average, which passed our mark. It missed on 3d metals on a site and in Ge. On 105 measured levels HSE06 was 13% of the gap off on average, which passed our mark. It missed on 3d metals on a site, on interstitials and in Ge. On 98 measured levels DD-RSH-CAM was 16% of the gap off on average, which passed our mark. It missed on 3d metals on a site, on interstitials, in Ge, on single acceptors, on interstitial hydrogen and on 3d metals. The tests of the method as it's run here weren't blind: the calculation, and our rules for which values count, were refined after results on those cases had been seen, though nothing was fitted to them. In earlier blind tests against measurement, all three passed our mark on hydrogen and missed it on single donors, and r²SCAN passed it on 3d metals and missed it on single acceptors. A level in the gap is never negative, so the tally of signs says nothing here."], "members": [{"member": "MoTe2 (P6_3/mmc)", "note": "It isn't settled in DD-RSH-CAM.", "r²SCAN+rVV10": 0.98, "HSE06": 0.75}, {"member": "MoSe2 (P6_3/mmc)", "r²SCAN+rVV10": 1.09, "HSE06": 1.09, "DD-RSH-CAM": 1.08}, {"member": "MoS2 (P6_3/mmc)", "r²SCAN+rVV10": 0.82, "HSE06": 0.74, "DD-RSH-CAM": 0.72}, {"member": "MoS2 (R3m)", "r²SCAN+rVV10": 0.79, "HSE06": 0.78, "DD-RSH-CAM": 0.76}], "agreement": {"margin": 0.05, "all methods": {"on_each_member's_sign": {"agree": 4, "disagree": 0}, "on_each_pair's_order": {"agree": 3, "disagree": 0, "too_close_to_tell": 3}}, "HSE06 against r²SCAN+rVV10": {"on_each_member's_sign": {"agree": 4, "disagree": 0}, "on_each_pair's_order": {"agree": 3, "disagree": 0, "too_close_to_tell": 3}, "mean_difference": -0.08, "mean_absolute_difference_as_percent_of_the_mean_size": 8.7, "mean_absolute_difference_in_changes_between_members_as_percent_of_their_mean_size": 71.7}, "DD-RSH-CAM against r²SCAN+rVV10": {"on_each_member's_sign": {"agree": 3, "disagree": 0}, "on_each_pair's_order": {"agree": 2, "disagree": 0, "too_close_to_tell": 1}, "mean_difference": -0.0467, "mean_absolute_difference_as_percent_of_the_mean_size": 5.2, "mean_absolute_difference_in_changes_between_members_as_percent_of_their_mean_size": 30.0}}}, {"quantity": "formation energy from the elements at 0 K, with the Fermi level in mid-gap, in eV", "methods_and_checks": ["The guest comes from its element at 0 K, and any atom that it replaces returns to its own, so no compound limits their chemical potentials. The Fermi level is in the middle of HSE06's gap, and each method has its own lowest charge there. The elements have r²SCAN's structures and magnetic orders in each method, but for weak moments and moves worth under 0.05 eV, and any change that r²SCAN found in a larger supercell is added in each. Unless it's noted otherwise, the r²SCAN and rev-vdW-DF2 values are VASP's, shifted by our DFT code's difference from it on single points in r²SCAN. The HSE06 value comes from the same code and supercells as its levels, with no dispersion forces. The rev-vdW-DF2 value comes from single points in VASP on r²SCAN's structures and spins, at each charge within 0.5 eV of the lowest in r²SCAN. HSE06's and rev-vdW-DF2's formation energies haven't been checked against measurements."], "members": [{"member": "MoTe2 (P6_3/mmc)", "note": "The charge in mid-gap is 0 in r²SCAN+rVV10, 0 in HSE06, +1 in rev-vdW-DF2. HSE06's value rests on elemental Ir and Mo, and a hybrid is poorly suited to a metal with partly filled d bands.", "r²SCAN+rVV10": 1.7, "HSE06": 1.29, "rev-vdW-DF2": 1.72}, {"member": "MoSe2 (P6_3/mmc)", "note": "The charge in mid-gap is 0 in r²SCAN+rVV10, 0 in HSE06, +1 in rev-vdW-DF2. HSE06's value rests on elemental Ir and Mo, and a hybrid is poorly suited to a metal with partly filled d bands.", "r²SCAN+rVV10": 3.4, "HSE06": 3.15, "rev-vdW-DF2": 3.3}, {"member": "MoS2 (P6_3/mmc)", "note": "HSE06's value rests on elemental Ir and Mo, and a hybrid is poorly suited to a metal with partly filled d bands.", "r²SCAN+rVV10": 4.38, "HSE06": 4.2, "rev-vdW-DF2": 4.3}, {"member": "MoS2 (R3m)", "note": "HSE06's value rests on elemental Ir and Mo, and a hybrid is poorly suited to a metal with partly filled d bands.", "r²SCAN+rVV10": 4.37, "HSE06": 4.13, "rev-vdW-DF2": 4.29}], "agreement": {"margin": 0.1, "all methods": {"on_each_member's_sign": {"agree": 4, "disagree": 0}, "on_each_pair's_order": {"agree": 5, "disagree": 0, "too_close_to_tell": 1}}, "HSE06 against r²SCAN+rVV10": {"on_each_member's_sign": {"agree": 4, "disagree": 0}, "on_each_pair's_order": {"agree": 5, "disagree": 0, "too_close_to_tell": 1}, "mean_difference": -0.27, "mean_absolute_difference_as_percent_of_the_mean_size": 7.8, "mean_absolute_difference_in_changes_between_members_as_percent_of_their_mean_size": 7.8}, "rev-vdW-DF2 against r²SCAN+rVV10": {"on_each_member's_sign": {"agree": 4, "disagree": 0}, "on_each_pair's_order": {"agree": 5, "disagree": 0, "too_close_to_tell": 1}, "mean_difference": -0.06, "mean_absolute_difference_as_percent_of_the_mean_size": 2.0, "mean_absolute_difference_in_changes_between_members_as_percent_of_their_mean_size": 4.0}}}]}